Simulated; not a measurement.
{"formula": "PbGe(PO4)2", "space_group": "C2/c", "property": "electric field gradients and quadrupole couplings", "method": {"name": "r²SCAN", "program": "dft", "known_error": "In our tests on 74 crystals, 83 quadrupole couplings of various elements lay typically 10% from the measured ones, and within 25% four times in five, though small ones can be far off."}, "notes": ["The gradients are for atoms at rest. Vzz is the tensor's principal value of largest size. A coupling is the size of eQVzz/h, for the isotope's tabulated quadrupole moment Q (Stone, IAEA, INDC(NDS)-0833, 2021). A site's number counts its element's sites in the structure's order.", "Spin–orbit coupling is left out, which can move the gradients at and beside Pb. In our tests it moved some heavy elements' by next to nothing, and Bi's in Bi₂Se₃ by over half.", "We haven't compared a gradient at Pb with measurement, so the known error doesn't cover it.", "The remaining notes are on the crystal's structure and ground state.", "The gap in r²SCAN is typically 20 to 30% too narrow, by our tests.", "With spin–orbit coupling a gap in r²SCAN is usually too narrow, so it needn't be nearer the real one than the gap without."], "structure": {"cell": {"a": 16.518, "b": 5.065, "c": 7.979, "beta": 115.11}, "sites": [["Pb", "4e", 0, 0.673, 0.25], ["Ge", "4c", 0.25, 0.25, 0], ["P", "8f", 0.1494, 0.2395, 0.2649], ["O", "8f", 0.0554, 0.2852, 0.1173], ["O", "8f", 0.1515, 0.0272, 0.8641], ["O", "8f", 0.1694, 0.4643, 0.4105], ["O", "8f", 0.2234, 0.2309, 0.1996]], "relaxed_in": "r²SCAN", "starting_structure": "a calculated one from the Materials Cloud three-dimensional crystals database, as copied in the data set Massive Atomic Diversity"}, "values": {"sites": {"Pb": {"Vzz_1e21_V_per_m2": 3.34, "asymmetry": 0.27}, "Ge": {"Vzz_1e21_V_per_m2": -3.22, "asymmetry": 0.55, "isotope": "73Ge", "quadrupole_coupling_size_MHz": 15.3, "highest_NQR_line_MHz": 2.48}, "P": {"Vzz_1e21_V_per_m2": -2.45, "asymmetry": 0.14}, "O1": {"Vzz_1e21_V_per_m2": 7.68, "asymmetry": 0.37, "Vzz_axis": "towards a neighbouring P", "isotope": "17O", "quadrupole_coupling_size_MHz": 4.75, "highest_NQR_line_MHz": 1.39}, "O2": {"Vzz_1e21_V_per_m2": 10.8, "asymmetry": 0.65, "Vzz_axis": "at 19° to its shortest bond (to P)", "isotope": "17O", "quadrupole_coupling_size_MHz": 6.71, "highest_NQR_line_MHz": 1.88}, "O3": {"Vzz_1e21_V_per_m2": 11.5, "asymmetry": 0.43, "Vzz_axis": "at 17° to its shortest bond (to P)", "isotope": "17O", "quadrupole_coupling_size_MHz": 7.12, "highest_NQR_line_MHz": 2.07}, "O4": {"Vzz_1e21_V_per_m2": 13.3, "asymmetry": 0.33, "Vzz_axis": "at 15° to its shortest bond (to P)", "isotope": "17O", "quadrupole_coupling_size_MHz": 8.23, "highest_NQR_line_MHz": 2.42}}}, "ground_state": {"method": "r²SCAN", "program": "dft", "energy_above_hull_meV_per_atom": 0, "magnetic_order": "none"}, "notes_on_the_results": {"notes": ["By Löwdin's projections, O2's p orbital along the axis of Vzz holds 1.51 electrons, and the two across it 1.79 each on average; O3's p orbital along the axis of Vzz holds 1.51 electrons, and the two across it 1.80 each on average; O4's p orbital along the axis of Vzz holds 1.50 electrons, and the two across it 1.81 each on average. These counts move charge from anions to cations, so they compare only between sites with like neighbours, and to about 0.03 electron. In our tests such counts followed large changes of a gradient, but not always those of about 10%."]}, "run_times": {"this_property": ["r²SCAN single point with electric field gradients (24 atoms, 135 k-points): 9 s on 16 vCPUs (AMD EPYC).", "r²SCAN single point (24 atoms, 135 k-points): 12 s on 16 vCPUs (AMD EPYC).", "Together these used 5.6 vCPU-minutes."]}}